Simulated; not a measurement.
{"series": "A film of tetragonal (P4mm) BaTiO₃ (001), 17 cation planes thick, ending in BaO, between Pt(001) electrodes", "what_changes": "the film's strain in its plane", "about": "These values are gathered from the members' own records, and the series may have further members that aren't given here. A pair of members is compared in the methods that have both. The methods disagree on it if two put it in opposite orders, each by more than any stated margin, and it's otherwise too close to tell if one is within that margin. Signs are counted likewise. A percentage is null where the mean size is within the margin. Agreement between methods doesn't show that they're right.", "quantities": [{"quantity": "the electron barrier at the top electrode, with the polarisation pointing towards it, with HSE06's band edges, in eV", "methods_and_checks": ["Each is a shorted, periodic stack at 0 K, relaxed in r²SCAN+rVV10 in VASP from one domain, with interfaces that the learned potential PET-MAD proposed. The other methods are single points on that structure. The electrodes are strained onto the film, by amounts and in cells that can differ between members. An alloy is one ordered arrangement. A stack with an electrode of pure Fe, Co or Ni has collinear spin, and any other has no spin, even if it's magnetic. A barrier is the distance from the Fermi level to the film's band edge, extrapolated to its outermost cations along the straight line of the electrostatic potential at its middle's atoms, whose slope is the field. In a polar (001) fluorite that line is fitted with a tail from each face, which falls to 31% a plane, so its field is the one that the middle would have without the faces' distortions. The values with HSE06's edges are r²SCAN+rVV10's, moved by HSE06's shift of the edge in the film's bulk, so for one bulk their changes are r²SCAN+rVV10's own. These ideal interfaces miss our marks against measured ones, which are rough, oxidised and full of defects. Our 52 barriers with HSE06's edges are a mean of 0.6 eV (28%) off, counting three that we couldn't calculate as wholly wrong, and their changes between electrodes 0.47 eV (94%), with 71% of signs right. In GaN the Fermi level always came out too near the valence band, by up to 1.2 eV. In our own tests, HSE06 in the whole stack differed from its edges alone by a mean of 0.15 eV, and by up to 0.7 (25%). An electrode twice as thick moved two stacks' barriers by up to 0.07 eV (3%), and Quantum ESPRESSO matched VASP's PBEsol barriers to a mean of 0.01 eV (under 1%). Faces of nearly the same energy can have very different barriers, and the search can miss a lower one. Between HfO₂, Hf₀.₅Zr₀.₅O₂ and ZrO₂ on one electrode, beyond the usual shift between those films, 30% of the barriers differed by over 0.25 eV (14% of their mean), and the worst by 2.5 eV, which can reverse the change on switching. So such a difference may come from the face that was found, and not from the film or electrode."], "members": [{"member": "at −3% strain", "HSE06's edges on r²SCAN+rVV10's line-up": 1.22}, {"member": "at −2% strain", "note": "It has doubts on a band edge that may pin a lower method.", "HSE06's edges on r²SCAN+rVV10's line-up": 1.3}, {"member": "at −1% strain", "HSE06's edges on r²SCAN+rVV10's line-up": 1.36}, {"member": "at the polar bulk's lattice", "HSE06's edges on r²SCAN+rVV10's line-up": 1.45}]}, {"quantity": "the electron barrier at the top electrode, with the polarisation pointing towards it, in eV", "methods_and_checks": ["Each is a shorted, periodic stack at 0 K, relaxed in r²SCAN+rVV10 in VASP from one domain, with interfaces that the learned potential PET-MAD proposed. The other methods are single points on that structure. The electrodes are strained onto the film, by amounts and in cells that can differ between members. An alloy is one ordered arrangement. A stack with an electrode of pure Fe, Co or Ni has collinear spin, and any other has no spin, even if it's magnetic. A barrier is the distance from the Fermi level to the film's band edge, extrapolated to its outermost cations along the straight line of the electrostatic potential at its middle's atoms, whose slope is the field. In a polar (001) fluorite that line is fitted with a tail from each face, which falls to 31% a plane, so its field is the one that the middle would have without the faces' distortions. These ideal interfaces miss our marks against measured ones, which are rough, oxidised and full of defects. Our 52 barriers with HSE06's edges are a mean of 0.6 eV (28%) off, counting three that we couldn't calculate as wholly wrong, and their changes between electrodes 0.47 eV (94%), with 71% of signs right. In GaN the Fermi level always came out too near the valence band, by up to 1.2 eV. In our own tests, HSE06 in the whole stack differed from its edges alone by a mean of 0.15 eV, and by up to 0.7 (25%). An electrode twice as thick moved two stacks' barriers by up to 0.07 eV (3%), and Quantum ESPRESSO matched VASP's PBEsol barriers to a mean of 0.01 eV (under 1%). Faces of nearly the same energy can have very different barriers, and the search can miss a lower one. Between HfO₂, Hf₀.₅Zr₀.₅O₂ and ZrO₂ on one electrode, beyond the usual shift between those films, 30% of the barriers differed by over 0.25 eV (14% of their mean), and the worst by 2.5 eV, which can reverse the change on switching. So such a difference may come from the face that was found, and not from the film or electrode."], "members": [{"member": "at −3% strain", "r²SCAN+rVV10": 0.81, "PBEsol": 0.65, "LDA": 0.55, "RPBE": 0.67, "TASK": 0.96}, {"member": "at −2% strain", "note": "It has doubts on a band edge that may pin a lower method.", "r²SCAN+rVV10": 0.9, "PBEsol": 0.72, "LDA": 0.63, "RPBE": 0.74, "TASK": 1.07}, {"member": "at −1% strain", "r²SCAN+rVV10": 0.96, "PBEsol": 0.79, "LDA": 0.69, "RPBE": 0.81, "TASK": 1.16}, {"member": "at the polar bulk's lattice", "r²SCAN+rVV10": 1.06, "PBEsol": 0.87, "LDA": 0.78, "RPBE": 0.9, "TASK": 1.27}], "agreement": {"margin": 0.05, "all methods": {"on_each_member's_sign": {"agree": 4, "disagree": 0}, "on_each_pair's_order": {"agree": 6, "disagree": 0}}, "PBEsol against r²SCAN+rVV10": {"on_each_member's_sign": {"agree": 4, "disagree": 0}, "on_each_pair's_order": {"agree": 6, "disagree": 0}, "mean_difference": -0.175, "mean_absolute_difference_as_percent_of_the_mean_size": 18.8, "mean_absolute_difference_in_changes_between_members_as_percent_of_their_mean_size": 12.3}, "LDA against r²SCAN+rVV10": {"on_each_member's_sign": {"agree": 4, "disagree": 0}, "on_each_pair's_order": {"agree": 6, "disagree": 0}, "mean_difference": -0.27, "mean_absolute_difference_as_percent_of_the_mean_size": 29.0, "mean_absolute_difference_in_changes_between_members_as_percent_of_their_mean_size": 7.4}, "RPBE against r²SCAN+rVV10": {"on_each_member's_sign": {"agree": 4, "disagree": 0}, "on_each_pair's_order": {"agree": 6, "disagree": 0}, "mean_difference": -0.152, "mean_absolute_difference_as_percent_of_the_mean_size": 16.4, "mean_absolute_difference_in_changes_between_members_as_percent_of_their_mean_size": 8.6}, "TASK against r²SCAN+rVV10": {"on_each_member's_sign": {"agree": 4, "disagree": 0}, "on_each_pair's_order": {"agree": 6, "disagree": 0}, "mean_difference": 0.182, "mean_absolute_difference_as_percent_of_the_mean_size": 19.6, "mean_absolute_difference_in_changes_between_members_as_percent_of_their_mean_size": 25.9}}}, {"quantity": "the electron barrier at the top electrode, with the polarisation pointing away from it, with HSE06's band edges, in eV", "methods_and_checks": ["Each is a shorted, periodic stack at 0 K, relaxed in r²SCAN+rVV10 in VASP from one domain, with interfaces that the learned potential PET-MAD proposed. The other methods are single points on that structure. The electrodes are strained onto the film, by amounts and in cells that can differ between members. An alloy is one ordered arrangement. A stack with an electrode of pure Fe, Co or Ni has collinear spin, and any other has no spin, even if it's magnetic. A barrier is the distance from the Fermi level to the film's band edge, extrapolated to its outermost cations along the straight line of the electrostatic potential at its middle's atoms, whose slope is the field. In a polar (001) fluorite that line is fitted with a tail from each face, which falls to 31% a plane, so its field is the one that the middle would have without the faces' distortions. The values with HSE06's edges are r²SCAN+rVV10's, moved by HSE06's shift of the edge in the film's bulk, so for one bulk their changes are r²SCAN+rVV10's own. These ideal interfaces miss our marks against measured ones, which are rough, oxidised and full of defects. Our 52 barriers with HSE06's edges are a mean of 0.6 eV (28%) off, counting three that we couldn't calculate as wholly wrong, and their changes between electrodes 0.47 eV (94%), with 71% of signs right. In GaN the Fermi level always came out too near the valence band, by up to 1.2 eV. In our own tests, HSE06 in the whole stack differed from its edges alone by a mean of 0.15 eV, and by up to 0.7 (25%). An electrode twice as thick moved two stacks' barriers by up to 0.07 eV (3%), and Quantum ESPRESSO matched VASP's PBEsol barriers to a mean of 0.01 eV (under 1%). Faces of nearly the same energy can have very different barriers, and the search can miss a lower one. Between HfO₂, Hf₀.₅Zr₀.₅O₂ and ZrO₂ on one electrode, beyond the usual shift between those films, 30% of the barriers differed by over 0.25 eV (14% of their mean), and the worst by 2.5 eV, which can reverse the change on switching. So such a difference may come from the face that was found, and not from the film or electrode."], "members": [{"member": "at −3% strain", "HSE06's edges on r²SCAN+rVV10's line-up": 0.92}, {"member": "at −2% strain", "note": "It has doubts on a band edge that may pin a lower method.", "HSE06's edges on r²SCAN+rVV10's line-up": 0.83}, {"member": "at −1% strain", "HSE06's edges on r²SCAN+rVV10's line-up": 0.9}, {"member": "at the polar bulk's lattice", "HSE06's edges on r²SCAN+rVV10's line-up": 0.99}]}, {"quantity": "the electron barrier at the top electrode, with the polarisation pointing away from it, in eV", "methods_and_checks": ["Each is a shorted, periodic stack at 0 K, relaxed in r²SCAN+rVV10 in VASP from one domain, with interfaces that the learned potential PET-MAD proposed. The other methods are single points on that structure. The electrodes are strained onto the film, by amounts and in cells that can differ between members. An alloy is one ordered arrangement. A stack with an electrode of pure Fe, Co or Ni has collinear spin, and any other has no spin, even if it's magnetic. A barrier is the distance from the Fermi level to the film's band edge, extrapolated to its outermost cations along the straight line of the electrostatic potential at its middle's atoms, whose slope is the field. In a polar (001) fluorite that line is fitted with a tail from each face, which falls to 31% a plane, so its field is the one that the middle would have without the faces' distortions. These ideal interfaces miss our marks against measured ones, which are rough, oxidised and full of defects. Our 52 barriers with HSE06's edges are a mean of 0.6 eV (28%) off, counting three that we couldn't calculate as wholly wrong, and their changes between electrodes 0.47 eV (94%), with 71% of signs right. In GaN the Fermi level always came out too near the valence band, by up to 1.2 eV. In our own tests, HSE06 in the whole stack differed from its edges alone by a mean of 0.15 eV, and by up to 0.7 (25%). An electrode twice as thick moved two stacks' barriers by up to 0.07 eV (3%), and Quantum ESPRESSO matched VASP's PBEsol barriers to a mean of 0.01 eV (under 1%). Faces of nearly the same energy can have very different barriers, and the search can miss a lower one. Between HfO₂, Hf₀.₅Zr₀.₅O₂ and ZrO₂ on one electrode, beyond the usual shift between those films, 30% of the barriers differed by over 0.25 eV (14% of their mean), and the worst by 2.5 eV, which can reverse the change on switching. So such a difference may come from the face that was found, and not from the film or electrode."], "members": [{"member": "at −3% strain", "r²SCAN+rVV10": 0.51, "PBEsol": 0.36, "LDA": 0.3, "RPBE": 0.4, "TASK": 0.67}, {"member": "at −2% strain", "note": "It has doubts on a band edge that may pin a lower method.", "r²SCAN+rVV10": 0.43, "PBEsol": 0.29, "LDA": 0.24, "RPBE": 0.33, "TASK": 0.58}, {"member": "at −1% strain", "r²SCAN+rVV10": 0.5, "PBEsol": 0.37, "LDA": 0.32, "RPBE": 0.4, "TASK": 0.65}, {"member": "at the polar bulk's lattice", "r²SCAN+rVV10": 0.6, "PBEsol": 0.47, "LDA": 0.42, "RPBE": 0.51, "TASK": 0.76}], "agreement": {"margin": 0.05, "all methods": {"on_each_member's_sign": {"agree": 4, "disagree": 0}, "on_each_pair's_order": {"agree": 5, "disagree": 0, "too_close_to_tell": 1}}, "PBEsol against r²SCAN+rVV10": {"on_each_member's_sign": {"agree": 4, "disagree": 0}, "on_each_pair's_order": {"agree": 5, "disagree": 0, "too_close_to_tell": 1}, "mean_difference": -0.138, "mean_absolute_difference_as_percent_of_the_mean_size": 27.0, "mean_absolute_difference_in_changes_between_members_as_percent_of_their_mean_size": 13.5}, "LDA against r²SCAN+rVV10": {"on_each_member's_sign": {"agree": 4, "disagree": 0}, "on_each_pair's_order": {"agree": 5, "disagree": 0, "too_close_to_tell": 1}, "mean_difference": -0.19, "mean_absolute_difference_as_percent_of_the_mean_size": 37.3, "mean_absolute_difference_in_changes_between_members_as_percent_of_their_mean_size": 19.2}, "RPBE against r²SCAN+rVV10": {"on_each_member's_sign": {"agree": 4, "disagree": 0}, "on_each_pair's_order": {"agree": 5, "disagree": 0, "too_close_to_tell": 1}, "mean_difference": -0.1, "mean_absolute_difference_as_percent_of_the_mean_size": 19.6, "mean_absolute_difference_in_changes_between_members_as_percent_of_their_mean_size": 11.5}, "TASK against r²SCAN+rVV10": {"on_each_member's_sign": {"agree": 4, "disagree": 0}, "on_each_pair's_order": {"agree": 5, "disagree": 0, "too_close_to_tell": 1}, "mean_difference": 0.155, "mean_absolute_difference_as_percent_of_the_mean_size": 30.4, "mean_absolute_difference_in_changes_between_members_as_percent_of_their_mean_size": 7.7}}}, {"quantity": "the upward polarisation in the film's middle, as a share of the bulk's at the same strain, after relaxing from the upward state", "methods_and_checks": ["Each is a shorted, periodic stack at 0 K, relaxed in r²SCAN+rVV10 in VASP from one domain, with interfaces that the learned potential PET-MAD proposed. The other methods are single points on that structure. The electrodes are strained onto the film, by amounts and in cells that can differ between members. An alloy is one ordered arrangement. A stack with an electrode of pure Fe, Co or Ni has collinear spin, and any other has no spin, even if it's magnetic. The barriers' changes on switching also miss our mark. Eight are a mean of 0.7 eV (130%) from measured ones, which is worse than guessing no change. SrRuO₃'s screening length on BaTiO₃ is 2.1 and 3.4 times two measured ones. An electrode twice as thick moved two stacks' changes by 0.05 eV (14 and 10%). Faces of nearly the same energy can have very different barriers, and the search can miss a lower one. Between HfO₂, Hf₀.₅Zr₀.₅O₂ and ZrO₂ on one electrode, beyond the usual shift between those films, 30% of the barriers differed by over 0.25 eV (14% of their mean), and the worst by 2.5 eV, which can reverse the change on switching. So such a difference may come from the face that was found, and not from the film or electrode."], "members": [{"member": "at −3% strain", "r²SCAN+rVV10": 1.04}, {"member": "at −2% strain", "note": "It has doubts on a band edge that may pin a lower method.", "r²SCAN+rVV10": 1.07}, {"member": "at −1% strain", "r²SCAN+rVV10": 1.09}, {"member": "at the polar bulk's lattice", "r²SCAN+rVV10": 1.11}]}, {"quantity": "the top electrode's electron barrier with the polarisation pointing away from it, less that with it pointing towards it, in eV", "methods_and_checks": ["Each is a shorted, periodic stack at 0 K, relaxed in r²SCAN+rVV10 in VASP from one domain, with interfaces that the learned potential PET-MAD proposed. The other methods are single points on that structure. The electrodes are strained onto the film, by amounts and in cells that can differ between members. An alloy is one ordered arrangement. A stack with an electrode of pure Fe, Co or Ni has collinear spin, and any other has no spin, even if it's magnetic. A barrier is the distance from the Fermi level to the film's band edge, extrapolated to its outermost cations along the straight line of the electrostatic potential at its middle's atoms, whose slope is the field. In a polar (001) fluorite that line is fitted with a tail from each face, which falls to 31% a plane, so its field is the one that the middle would have without the faces' distortions. A cubic electrode on a perovskite starts from one registry in both polarities, and otherwise each polarity has its own lowest interfaces. A change in their bonding can outweigh the imperfect screening, and reverse the sign. The barriers' changes on switching also miss our mark. Eight are a mean of 0.7 eV (130%) from measured ones, which is worse than guessing no change. SrRuO₃'s screening length on BaTiO₃ is 2.1 and 3.4 times two measured ones. An electrode twice as thick moved two stacks' changes by 0.05 eV (14 and 10%). Faces of nearly the same energy can have very different barriers, and the search can miss a lower one. Between HfO₂, Hf₀.₅Zr₀.₅O₂ and ZrO₂ on one electrode, beyond the usual shift between those films, 30% of the barriers differed by over 0.25 eV (14% of their mean), and the worst by 2.5 eV, which can reverse the change on switching. So such a difference may come from the face that was found, and not from the film or electrode."], "members": [{"member": "at −3% strain", "r²SCAN+rVV10": -0.3, "PBEsol": -0.29, "LDA": -0.25, "RPBE": -0.26, "TASK": -0.29}, {"member": "at −2% strain", "note": "It has doubts on a band edge that may pin a lower method.", "r²SCAN+rVV10": -0.46, "PBEsol": -0.43, "LDA": -0.39, "RPBE": -0.41, "TASK": -0.49}, {"member": "at −1% strain", "r²SCAN+rVV10": -0.46, "PBEsol": -0.42, "LDA": -0.38, "RPBE": -0.41, "TASK": -0.5}, {"member": "at the polar bulk's lattice", "r²SCAN+rVV10": -0.45, "PBEsol": -0.4, "LDA": -0.36, "RPBE": -0.4, "TASK": -0.51}], "agreement": {"margin": 0.05, "all methods": {"on_each_member's_sign": {"agree": 4, "disagree": 0}, "on_each_pair's_order": {"agree": 3, "disagree": 0, "too_close_to_tell": 3}}, "PBEsol against r²SCAN+rVV10": {"on_each_member's_sign": {"agree": 4, "disagree": 0}, "on_each_pair's_order": {"agree": 3, "disagree": 0, "too_close_to_tell": 3}, "mean_difference": 0.0325, "mean_absolute_difference_as_percent_of_the_mean_size": 7.8, "mean_absolute_difference_in_changes_between_members_as_percent_of_their_mean_size": 26.5}, "LDA against r²SCAN+rVV10": {"on_each_member's_sign": {"agree": 4, "disagree": 0}, "on_each_pair's_order": {"agree": 3, "disagree": 0, "too_close_to_tell": 3}, "mean_difference": 0.0725, "mean_absolute_difference_as_percent_of_the_mean_size": 17.4, "mean_absolute_difference_in_changes_between_members_as_percent_of_their_mean_size": 26.5}, "RPBE against r²SCAN+rVV10": {"on_each_member's_sign": {"agree": 4, "disagree": 0}, "on_each_pair's_order": {"agree": 3, "disagree": 0, "too_close_to_tell": 3}, "mean_difference": 0.0475, "mean_absolute_difference_as_percent_of_the_mean_size": 11.4, "mean_absolute_difference_in_changes_between_members_as_percent_of_their_mean_size": 6.1}, "TASK against r²SCAN+rVV10": {"on_each_member's_sign": {"agree": 4, "disagree": 0}, "on_each_pair's_order": {"agree": 3, "disagree": 0, "too_close_to_tell": 3}, "mean_difference": -0.03, "mean_absolute_difference_as_percent_of_the_mean_size": 8.4, "mean_absolute_difference_in_changes_between_members_as_percent_of_their_mean_size": 44.9}}}, {"quantity": "the top electrode's effective screening length, in Å", "methods_and_checks": ["Each is a shorted, periodic stack at 0 K, relaxed in r²SCAN+rVV10 in VASP from one domain, with interfaces that the learned potential PET-MAD proposed. The other methods are single points on that structure. The electrodes are strained onto the film, by amounts and in cells that can differ between members. An alloy is one ordered arrangement. A stack with an electrode of pure Fe, Co or Ni has collinear spin, and any other has no spin, even if it's magnetic. A barrier is the distance from the Fermi level to the film's band edge, extrapolated to its outermost cations along the straight line of the electrostatic potential at its middle's atoms, whose slope is the field. In a polar (001) fluorite that line is fitted with a tail from each face, which falls to 31% a plane, so its field is the one that the middle would have without the faces' distortions. The effective screening length is ε₀ times the barrier's change on switching, over the displacement field's. A cubic electrode on a perovskite starts from one registry in both polarities, and otherwise each polarity has its own lowest interfaces. A change in their bonding can outweigh the imperfect screening, and reverse the sign. The barriers' changes on switching also miss our mark. Eight are a mean of 0.7 eV (130%) from measured ones, which is worse than guessing no change. SrRuO₃'s screening length on BaTiO₃ is 2.1 and 3.4 times two measured ones. An electrode twice as thick moved two stacks' changes by 0.05 eV (14 and 10%). Faces of nearly the same energy can have very different barriers, and the search can miss a lower one. Between HfO₂, Hf₀.₅Zr₀.₅O₂ and ZrO₂ on one electrode, beyond the usual shift between those films, 30% of the barriers differed by over 0.25 eV (14% of their mean), and the worst by 2.5 eV, which can reverse the change on switching. So such a difference may come from the face that was found, and not from the film or electrode."], "members": [{"member": "at −3% strain", "r²SCAN+rVV10": -0.024}, {"member": "at −2% strain", "note": "It has doubts on a band edge that may pin a lower method.", "r²SCAN+rVV10": -0.042}, {"member": "at −1% strain", "r²SCAN+rVV10": -0.047}, {"member": "at the polar bulk's lattice", "r²SCAN+rVV10": -0.051}]}, {"quantity": "the field along the polarisation, in MV/cm", "methods_and_checks": ["Each is a shorted, periodic stack at 0 K, relaxed in r²SCAN+rVV10 in VASP from one domain, with interfaces that the learned potential PET-MAD proposed. The other methods are single points on that structure. The electrodes are strained onto the film, by amounts and in cells that can differ between members. An alloy is one ordered arrangement. A stack with an electrode of pure Fe, Co or Ni has collinear spin, and any other has no spin, even if it's magnetic. A barrier is the distance from the Fermi level to the film's band edge, extrapolated to its outermost cations along the straight line of the electrostatic potential at its middle's atoms, whose slope is the field. In a polar (001) fluorite that line is fitted with a tail from each face, which falls to 31% a plane, so its field is the one that the middle would have without the faces' distortions. A cubic electrode on a perovskite starts from one registry in both polarities, and otherwise each polarity has its own lowest interfaces. A change in their bonding can outweigh the imperfect screening, and reverse the sign. The barriers' changes on switching also miss our mark. Eight are a mean of 0.7 eV (130%) from measured ones, which is worse than guessing no change. SrRuO₃'s screening length on BaTiO₃ is 2.1 and 3.4 times two measured ones. An electrode twice as thick moved two stacks' changes by 0.05 eV (14 and 10%). Faces of nearly the same energy can have very different barriers, and the search can miss a lower one. Between HfO₂, Hf₀.₅Zr₀.₅O₂ and ZrO₂ on one electrode, beyond the usual shift between those films, 30% of the barriers differed by over 0.25 eV (14% of their mean), and the worst by 2.5 eV, which can reverse the change on switching. So such a difference may come from the face that was found, and not from the film or electrode."], "members": [{"member": "at −3% strain", "r²SCAN+rVV10": 0.88, "PBEsol": 0.85, "LDA": 0.73, "RPBE": 0.77, "TASK": 0.85}, {"member": "at −2% strain", "note": "It has doubts on a band edge that may pin a lower method.", "r²SCAN+rVV10": 1.38, "PBEsol": 1.28, "LDA": 1.15, "RPBE": 1.22, "TASK": 1.44}, {"member": "at −1% strain", "r²SCAN+rVV10": 1.4, "PBEsol": 1.27, "LDA": 1.13, "RPBE": 1.23, "TASK": 1.52}, {"member": "at the polar bulk's lattice", "r²SCAN+rVV10": 1.39, "PBEsol": 1.24, "LDA": 1.09, "RPBE": 1.22, "TASK": 1.56}], "agreement": {"margin": 0.3, "all methods": {"on_each_member's_sign": {"agree": 4, "disagree": 0}, "on_each_pair's_order": {"agree": 3, "disagree": 0, "too_close_to_tell": 3}}, "PBEsol against r²SCAN+rVV10": {"on_each_member's_sign": {"agree": 4, "disagree": 0}, "on_each_pair's_order": {"agree": 3, "disagree": 0, "too_close_to_tell": 3}, "mean_difference": -0.102, "mean_absolute_difference_as_percent_of_the_mean_size": 8.1, "mean_absolute_difference_in_changes_between_members_as_percent_of_their_mean_size": null}, "LDA against r²SCAN+rVV10": {"on_each_member's_sign": {"agree": 4, "disagree": 0}, "on_each_pair's_order": {"agree": 3, "disagree": 0, "too_close_to_tell": 3}, "mean_difference": -0.237, "mean_absolute_difference_as_percent_of_the_mean_size": 18.8, "mean_absolute_difference_in_changes_between_members_as_percent_of_their_mean_size": null}, "RPBE against r²SCAN+rVV10": {"on_each_member's_sign": {"agree": 4, "disagree": 0}, "on_each_pair's_order": {"agree": 3, "disagree": 0, "too_close_to_tell": 3}, "mean_difference": -0.152, "mean_absolute_difference_as_percent_of_the_mean_size": 12.1, "mean_absolute_difference_in_changes_between_members_as_percent_of_their_mean_size": null}, "TASK against r²SCAN+rVV10": {"on_each_member's_sign": {"agree": 4, "disagree": 0}, "on_each_pair's_order": {"agree": 3, "disagree": 0, "too_close_to_tell": 3}, "mean_difference": 0.08, "mean_absolute_difference_as_percent_of_the_mean_size": 7.5, "mean_absolute_difference_in_changes_between_members_as_percent_of_their_mean_size": null}}}]}